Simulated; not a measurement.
{"formula": "C16H16BrNO4", "space_group": "Cc", "property": "electric field gradients and quadrupole couplings", "method": {"name": "r²SCAN+rVV10", "program": "dft", "known_error": "In our tests on 74 crystals, 83 quadrupole couplings of various elements lay typically 10% from the measured ones, and within 25% four times in five, though small ones can be far off."}, "notes": ["The gradients are for atoms at rest. Vzz is the tensor's principal value of largest size. A coupling is the size of eQVzz/h, for the isotope's tabulated quadrupole moment Q (Stone, IAEA, INDC(NDS)-0833, 2021). A site's number counts its element's sites in the structure's order.", "Our tests had no ²H, and no ¹⁴N in a molecule. Where water or a CH₃, NH₃ or NH₄ group turns, a measured coupling is an average, and can be far smaller.", "The remaining notes are on the crystal's structure and ground state.", "In a crystal of molecules, the gap in r²SCAN+rVV10 was typically 35 to 45% narrower than by G₀W₀ in our tests."], "caution": "Some of these results are doubtful; see the notes after them.", "values": {"sites": {"C1": {"Vzz_1e21_V_per_m2": 4.86, "asymmetry": 0.12}, "C2": {"Vzz_1e21_V_per_m2": 2.55, "asymmetry": 0.17}, "C3": {"Vzz_1e21_V_per_m2": 2.62, "asymmetry": 0.27}, "C4": {"Vzz_1e21_V_per_m2": 4.7, "asymmetry": 0.03}, "C5": {"Vzz_1e21_V_per_m2": 4.58, "asymmetry": 0.05}, "C6": {"Vzz_1e21_V_per_m2": 2.68, "asymmetry": 0.19}, "C7": {"Vzz_1e21_V_per_m2": 2.35, "asymmetry": 0.18}, "C8": {"Vzz_1e21_V_per_m2": -3.12, "asymmetry": 0.24}, "C9": {"Vzz_1e21_V_per_m2": 1.42, "asymmetry": 0.16}, "C10": {"Vzz_1e21_V_per_m2": 2.44, "asymmetry": 0.9}, "C11": {"Vzz_1e21_V_per_m2": -3.33, "asymmetry": 0.76}, "C12": {"Vzz_1e21_V_per_m2": -2.9, "asymmetry": 0.09}, "C13": {"Vzz_1e21_V_per_m2": 1.96, "asymmetry": 0.64}, "C14": {"Vzz_1e21_V_per_m2": -3.16, "asymmetry": 0.17}, "C15": {"Vzz_1e21_V_per_m2": 1.75, "asymmetry": 0.23}, "C16": {"Vzz_1e21_V_per_m2": 3.29, "asymmetry": 0.58}, "H1": {"Vzz_1e21_V_per_m2": 2.75, "asymmetry": 0.08, "isotope": "2H", "quadrupole_coupling_size_MHz": 0.19, "highest_NQR_line_MHz": 0.146}, "H2": {"Vzz_1e21_V_per_m2": 2.87, "asymmetry": 0.07, "isotope": "2H", "quadrupole_coupling_size_MHz": 0.198, "highest_NQR_line_MHz": 0.152}, "H3": {"Vzz_1e21_V_per_m2": 2.89, "asymmetry": 0.06, "isotope": "2H", "quadrupole_coupling_size_MHz": 0.2, "highest_NQR_line_MHz": 0.153}, "H4": {"Vzz_1e21_V_per_m2": 2.69, "asymmetry": 0.09, "isotope": "2H", "quadrupole_coupling_size_MHz": 0.186, "highest_NQR_line_MHz": 0.143}, "H5": {"Vzz_1e21_V_per_m2": 2.76, "asymmetry": 0.08, "isotope": "2H", "quadrupole_coupling_size_MHz": 0.19, "highest_NQR_line_MHz": 0.147}, "H6": {"Vzz_1e21_V_per_m2": 2.71, "asymmetry": 0.08, "isotope": "2H", "quadrupole_coupling_size_MHz": 0.187, "highest_NQR_line_MHz": 0.144}, "H7": {"Vzz_1e21_V_per_m2": 2.85, "asymmetry": 0.07, "isotope": "2H", "quadrupole_coupling_size_MHz": 0.197, "highest_NQR_line_MHz": 0.151}, "H8": {"Vzz_1e21_V_per_m2": 2.85, "asymmetry": 0.07, "isotope": "2H", "quadrupole_coupling_size_MHz": 0.197, "highest_NQR_line_MHz": 0.151}, "H9": {"Vzz_1e21_V_per_m2": 2.74, "asymmetry": 0.08, "isotope": "2H", "quadrupole_coupling_size_MHz": 0.19, "highest_NQR_line_MHz": 0.146}, "H10": {"Vzz_1e21_V_per_m2": 2.75, "asymmetry": 0.08, "isotope": "2H", "quadrupole_coupling_size_MHz": 0.19, "highest_NQR_line_MHz": 0.147}, "H11": {"Vzz_1e21_V_per_m2": 2.8, "asymmetry": 0.08, "isotope": "2H", "quadrupole_coupling_size_MHz": 0.193, "highest_NQR_line_MHz": 0.149}, "H12": {"Vzz_1e21_V_per_m2": 2.68, "asymmetry": 0.07, "isotope": "2H", "quadrupole_coupling_size_MHz": 0.185, "highest_NQR_line_MHz": 0.142}, "H13": {"Vzz_1e21_V_per_m2": 3.02, "asymmetry": 0.21, "isotope": "2H", "quadrupole_coupling_size_MHz": 0.209, "highest_NQR_line_MHz": 0.168}, "H14": {"Vzz_1e21_V_per_m2": 2.93, "asymmetry": 0.1, "isotope": "2H", "quadrupole_coupling_size_MHz": 0.202, "highest_NQR_line_MHz": 0.157}, "H15": {"Vzz_1e21_V_per_m2": 2.63, "asymmetry": 0.08, "isotope": "2H", "quadrupole_coupling_size_MHz": 0.182, "highest_NQR_line_MHz": 0.14}, "H16": {"Vzz_1e21_V_per_m2": 2.99, "asymmetry": 0.09, "isotope": "2H", "quadrupole_coupling_size_MHz": 0.207, "highest_NQR_line_MHz": 0.16}, "O1": {"Vzz_1e21_V_per_m2": -14.9, "asymmetry": 0.32, "isotope": "17O", "quadrupole_coupling_size_MHz": 9.2, "highest_NQR_line_MHz": 2.71}, "O2": {"Vzz_1e21_V_per_m2": 17.5, "asymmetry": 0.73, "isotope": "17O", "quadrupole_coupling_size_MHz": 10.8, "highest_NQR_line_MHz": 3.0}, "O3": {"Vzz_1e21_V_per_m2": -20.1, "asymmetry": 0.83, "isotope": "17O", "quadrupole_coupling_size_MHz": 12.5, "highest_NQR_line_MHz": 3.39}, "O4": {"Vzz_1e21_V_per_m2": 17.3, "asymmetry": 0.67, "isotope": "17O", "quadrupole_coupling_size_MHz": 10.7, "highest_NQR_line_MHz": 3.0}, "N": {"Vzz_1e21_V_per_m2": -6.69, "asymmetry": 0.44, "isotope": "14N", "quadrupole_coupling_size_MHz": 3.31, "highest_NQR_line_MHz": 2.84}, "Br": {"Vzz_1e21_V_per_m2": 74.7, "asymmetry": 0.08, "Vzz_axis": "towards a neighbouring C", "isotope": "79Br", "quadrupole_coupling_size_MHz": 557, "highest_NQR_line_MHz": 279}}}, "structure": {"cell": {"a": 9.081, "b": 25.644, "c": 7.041, "beta": 110.74}, "sites": [["C", "4a", 0, 0.0479, 0], ["C", "4a", 0.0185, 0.3927, 0.2459], ["C", "4a", 0.0244, 0.3491, 0.131], ["C", "4a", 0.1987, 0.4525, 0.8529], ["C", "4a", 0.2322, 0.2815, 0.6442], ["C", "4a", 0.2421, 0.0964, 0.5469], ["C", "4a", 0.2476, 0.1405, 0.4358], ["C", "4a", 0.3453, 0.3344, 0.9333], ["C", "4a", 0.3771, 0.2916, 0.0636], ["C", "4a", 0.3704, 0.385, 0.013], ["C", "4a", 0.3774, 0.0807, 0.7035], ["C", "4a", 0.3881, 0.1682, 0.477], ["C", "4a", 0.4355, 0.2999, 0.273], ["C", "4a", 0.4265, 0.3929, 0.2237], ["C", "4a", 0.461, 0.3502, 0.3536], ["C", "4a", 0.4728, 0.2563, 0.4215], ["H", "4a", 0.0002, 0.0059, 0.0186], ["H", "4a", 0.1237, 0.4052, 0.3683], ["H", "4a", 0.1343, 0.3287, 0.1616], ["H", "4a", 0.1196, 0.0631, 0.07], ["H", "4a", 0.1395, 0.2686, 0.698], ["H", "4a", 0.1, 0.4267, 0.7751], ["H", "4a", 0.1414, 0.1545, 0.3187], ["H", "4a", 0.1332, 0.0749, 0.5136], ["H", "4a", 0.1838, 0.2867, 0.4803], ["H", "4a", 0.1921, 0.465, 0.9977], ["H", "4a", 0.1959, 0.4863, 0.7585], ["H", "4a", 0.3263, 0.2526, 0.6838], ["H", "4a", 0.2822, 0.2173, 0.2369], ["H", "4a", 0.3588, 0.2524, 0.0033], ["H", "4a", 0.4227, 0.4343, 0.5707], ["H", "4a", 0.5032, 0.355, 0.5162], ["O", "4a", 0.0743, 0.2393, 0.0925], ["O", "4a", 0.2903, 0.3313, 0.7281], ["O", "4a", 0.3454, 0.4264, 0.8839], ["O", "4a", 0.4426, 0.4431, 0.2854], ["N", "4a", 0.3845, 0.2124, 0.3577], ["Br", "4a", 0.3653, 0.0228, 0.8657]], "relaxed_in": "r²SCAN+rVV10", "starting_structure": "a measured one from the Crystallography Open Database"}, "ground_state": {"method": "r²SCAN+rVV10", "program": "dft", "energy_above_hull_meV_per_atom": 267, "magnetic_order": "none"}, "notes_on_the_results": {"notes": ["Among the atoms of Br, Vzz lies along 2 different directions.", "By Löwdin's projections, Br's p orbital along the axis of Vzz holds 1.20 electrons, and the two across it 1.94 each on average. These counts move charge from anions to cations, so they compare only between sites with like neighbours, and to about 0.03 electron. In our tests such counts followed large changes of a gradient, but not always those of about 10%.", "Where the asymmetry is near 1, Vzz's sign and axis say little.", "The remaining notes are on the crystal's structure and ground state.", "Its volume ends 7% smaller than in the measured structure from which it began. The calculation leaves out thermal and zero-point expansion."]}, "run_times": {"this_property": ["r²SCAN+rVV10 single point with electric field gradients (76 atoms, 48 k-points): 80 s on 16 vCPUs (Intel Xeon).", "r²SCAN+rVV10 single point (76 atoms, 48 k-points): 1.7 min on 16 vCPUs (Intel Xeon).", "Together these used 48 vCPU-minutes."]}}